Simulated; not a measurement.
{"formula": "Mg4WRh5", "space_group": "P4/mmm", "property": "optical response and colour of a metal", "method": {"name": "r²SCAN", "program": "dft", "known_error": "In our tests on 21 metals, its reflectance near 633 nm missed the measured one by 4 percentage points in the median, but by 19 to 28 in copper, TiN and AuAl₂, and in an earlier test by 38 in VN."}, "notes": ["The spectrum is that of independent particles, without local fields or spin–orbit coupling. The free electrons' damping isn't calculated, but taken as 0.1 eV. The transitions between bands are smeared by 0.1 eV, and their lifetimes, which would smooth peaks and dips, are left out.", "A reflectance is a flat surface's at normal incidence, and the colour is that of its mirror reflection in daylight. They and ε are means over polarisations. The film is free-standing and has that mean ε, and the sunlight is AM1.5G. The sphere is far smaller than the wavelength, and a value for a range is a mean over photon energy.", "The lowest plasmon is taken as the first energy at which ε₁ rises through zero with an ε₂ under 2, or under 5 if that zero is sharp. The strongest peak of energy loss can lie far higher. Over 8 eV ε₁ often grazes zero, so the plasmon can be many eV wide, and another zero could have counted. Its energy hasn't been tested against measurement."], "structure": {"cell": {"a": 3.032, "c": 15.956}, "sites": [["Mg", "2g", 0, 0, 0.2076], ["Mg", "2g", 0, 0, 0.4022], ["W", "1a", 0, 0, 0], ["Rh", "1d", 0.5, 0.5, 0.5], ["Rh", "2h", 0.5, 0.5, 0.1008], ["Rh", "2h", 0.5, 0.5, 0.3033]], "relaxed_in": "r²SCAN", "starting_structure": "a calculated one from the Alexandria database"}, "values": {"unscreened_plasma_energy_of_free_electrons_eV": 5.13, "least_unscreened_plasma_energy_over_polarisations_eV": 3.65, "polarisation_of_plasmon_and_onset": "across c", "lowest_plasmon_eV": 14.36, "interband_onset_eV": null, "reflectance_percent": {"450 nm": 51, "550 nm": 55, "633 nm": 59, "650 nm": 60}, "permittivity_at_633_nm": {"ε1": -5.9, "ε2": 16}, "interband_ε2": {"0.5 eV": 85, "0.75 eV": 41, "1 eV": 26, "1.25 eV": 29, "1.5 eV": 23, "2 eV": 15, "3 eV": 12, "5 eV": 7.5}, "plasmonic_quality_−ε1/ε2_at_633_nm": 0.37, "colour_CIELAB": {"L*": 79, "a*": 0, "b*": 4, "C*": 4}, "sunlight_absorbed_by_an_opaque_piece_percent": 36, "daylight_through_a_10_nm_film_percent": 28, "width_of_hyperbolic_range_eV": 0.0, "absorption_of_a_small_sphere_in_water_um2_per_um3": {"400 to 700 nm": 19, "700 to 1350 nm": 5.1}, "mean_interband_ε2_from_800_to_2500_nm": 36}, "ground_state": {"method": "r²SCAN", "program": "dft", "energy_above_hull_meV_per_atom": 102, "magnetic_order": "none"}, "notes_on_the_results": {"notes": ["The free electrons' plasma energy is 5.13 eV (5.7 across c and 3.6 along c). The plasmon is given for light polarised across c, where the crystal conducts best. That polarisation's ε₁ first rises through zero at 7.90 eV, but with an ε₂ of 2.7 that is too damped to count as a plasmon. With such a loss a zero counts only if its width is under a fifth of its energy, and this one's width is 4.12 eV. The lowest zero that is sharp, or has little loss, is the plasmon at 14.36 eV.", "Up to 8 eV, the mean ε₂ of the transitions between bands has a local peak of 12 at 4.1 eV. For light polarised across c, the ε₂ of the transitions between bands is already over 1 at 0.3 eV, the lowest energy that is looked at, so no onset is given. A clear window, in which it stays under 1 just above the plasmon, is looked for only where the plasmon lies under 5 eV.", "At 633 nm, depending on the polarisation, it reflects 56% across c and 64% along c, a contrast of 9 points by the unrounded values.", "The absorption of a small sphere of it in water has no strong, clear peak between 0.5 and 5 eV, but rises to 68 μm² per μm³ by 5 eV. The sphere's plasmon needs ε₁ near −3.5 and a small ε₂.", "From 3.17 eV to 4.08 eV, ε₁ is negative for one polarisation and positive for another. But to count as hyperbolic it has to be larger in size than ε₂ in both, and no such range is 0.05 eV wide. Within that stretch it comes nearest at 3.44 eV, where ε is −2.7 + 10i across c and 2.4 + 8.0i along c."]}, "run_times": {"this_property": ["r²SCAN single point with independent-particle optics (10 atoms, 392 k-points, 148 bands, k·p interpolation between the k-points): 2.4 min on 4 vCPUs (Intel Xeon)."]}}